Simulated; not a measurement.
{"formula": "AlOF", "space_group": "Pnma", "property": "refractive index and optical absorption", "method": {"name": "r²SCAN by independent particles, moved to HSE06's gap, without excitons, local fields, phonons or spin–orbit coupling", "program": "dft", "known_error": "In our tests on 54 crystals with direct gaps over 1.2 eV, it missed the refractive index measured below the gap by 3% on average, while Abbe numbers were about a quarter too high, and absorption near the edge was often only half the measured."}, "notes": ["The onsets share the error of HSE06's gap. In our tests on 19 crystals other than halides to which it gave over 6 eV, HSE06 missed the measured gap, mostly an edge of absorption, by 0.65 eV on average, and was usually too narrow.", "The remaining notes are on the crystal's structure and ground state.", "The gap in r²SCAN is typically 20 to 30% too narrow, by our tests."], "structure": {"cell": {"a": 8.994, "b": 8.518, "c": 4.834}, "sites": [["Al", "4c", 0.0735, 0.25, 0.1205], ["Al", "8d", 0.1329, 0.573, 0.4397], ["O", "4c", 0.2644, 0.25, 0.0423], ["O", "8d", 0.0155, 0.0849, 0.3013], ["F", "4c", 0.4781, 0.25, 0.7034], ["F", "8d", 0.2472, 0.5588, 0.1272]], "relaxed_in": "r²SCAN", "starting_structure": "a calculated one from the Materials Project"}, "values": {"refractive_index_at_long_wavelengths": 1.52, "electronic_permittivity": 2.31, "refractive_index_at_589_nm": 1.53, "refractive_index_at_589_nm_by_polarisation": {"along a": 1.53, "along b": 1.53, "along c": 1.52}, "birefringence_at_long_wavelengths": 0.013, "birefringence_at_589_nm": 0.013, "abbe_number": 98, "onset_of_direct_absorption_at_1_per_μm_eV": 8.18, "onset_above_band_gap_eV": 0.73, "onset_of_direct_absorption_at_10_per_μm_eV": 8.86, "direct_absorption_at_589_nm_per_μm": 0, "efficiency_of_an_ideal_solar_cell_0.5_μm_thick_by_direct_absorption_percent": 0.0}, "ground_state": {"method": "r²SCAN", "program": "dft", "energy_above_hull_meV_per_atom": 35, "magnetic_order": "none"}, "notes_on_the_results": {"notes": ["Every transition is moved up by 1.16 eV, which makes the least direct gap 7.75 eV, as in HSE06. The band gap in HSE06 is 7.46 eV, and without phonons nothing is absorbed between the two.", "The transition across r²SCAN's least direct gap, at Γ, is forbidden or nearly so: its Kane energy 2|p|²/m is under 0.01 eV. The first transition at that point whose mean Kane energy is 1 eV or more lies 0.44 eV higher.", "Direct absorption that is under 1 per μm, but can still matter in a thick piece, begins at the least direct gap of 7.75 eV.", "Some polarisation reaches 1 per μm at 8.18 eV, and at 8.34 eV all of them do, a spread of 0.17 eV. By axis, it is first reached at 8.18 eV along a, 8.34 eV along b and 8.18 eV along c.", "Up to 15 eV, the mean ε₂, smoothed, has a peak of 2.3 at 13.1 eV."]}, "run_times": {"this_property": ["HSE06 single point (36 atoms, 16 k-points): 22 s on 16 vCPUs (Intel Xeon).", "r²SCAN single point with independent-particle optics, 2 runs (36 atoms, 54 k-points): 31 s (1 k-point for the optics, 69 empty bands) and 7.3 min (100 empty bands) on 4 vCPUs (AMD EPYC).", "Together these used 37 vCPU-minutes."]}}